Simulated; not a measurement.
{"formula": "La4Sc", "space_group": "I4/mmm", "property": "Bader charges", "method": {"name": "r²SCAN, with Bader's analysis of the density", "program": "our DFT code", "known_error": "In our tests on over 100 crystals, our DFT code's and VASP's mean charges of an element differed by 0.01 e in the median, and by about 0.3 e at most, in perchlorates, where our DFT code's match a calculation with all the electrons."}, "notes": ["Sites are numbered by element in the order of the structure's list, and are given only where an element's atoms differ by 0.05 e or more.", "A Bader charge is not an oxidation state: in a salt it's usually smaller, and in an alloy it also counts how the atoms share the space.", "Our own script averages the atoms' charges, and gives any maximum of the density on a bond between two like atoms of a non-metal or metalloid to those atoms.", "The remaining notes are on the crystal's structure and ground state.", "r²SCAN can give a metal moments that are too large, or that the real one lacks, and can choose the wrong order."], "caution": "Some of these results are doubtful; see the notes after them.", "values": {"mean_charges_e": null}, "structure": {"cell": {"a": 3.713, "c": 25.755}, "sites": [["La", "4e", 0, 0, 0.1971], ["La", "4e", 0, 0, 0.4063], ["Sc", "2a", 0, 0, 0]], "relaxed_in": "r²SCAN", "starting_structure": "a calculated one from the Alexandria database"}, "ground_state": {"method": "r²SCAN", "program": "our DFT code", "energy_above_hull_meV_per_atom": 23, "magnetic_order": "ferromagnetic"}, "notes_on_the_results": {"notes": ["A run for this analysis departs from the ground state's: the energy differs by over 25 meV per atom and a moment differs by 0.77 μB. So one of the two isn't converged, or they are in different states. For that reason its figures, which follow, don't count as the crystal's values.", "Bader charges, in e, as each element's mean: La +0.06 and Sc −0.26.", "Where an element's atoms differ, their charges by site are: La1 −0.01 and La2 +0.14.", "The atoms' regions have mean volumes, in Å³, of: La 36.4 and Sc 32.1."]}, "run_times": {"this_property": ["Our DFT code, r²SCAN single point with Bader charges, 2 runs (5 atoms, 484 k-points, spin-polarised): 78 to 84 s each on 4 vCPUs (AMD EPYC)."]}}